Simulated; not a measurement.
{"formula": "Ag2HgGeTe3Se", "space_group": "Cm", "property": "band gap under pressure", "method": {"name": "r²SCAN+rVV10, from cells of slightly less and more volume with the shape and atoms relaxed, at 0 K", "program": "dft", "known_error": "In our tests of r²SCAN on nine mostly stiff crystals without moments, the gap's dE/d ln V was on average 1.0 eV from the measured one and its dE/dP 7 meV per GPa, though a soft crystal's error per GPa can be many times that."}, "notes": ["The remaining notes are on the crystal's structure and ground state.", "The ground state's two gaps alone don't show whether spin–orbit coupling has inverted the bands.", "r²SCAN+rVV10 puts Cu's and Ag's filled d levels too high, so such a compound's gap is typically 0.6 to 1.1 eV too narrow, and can close.", "With spin–orbit coupling a gap in r²SCAN+rVV10 is usually too narrow, unless the bands are inverted, so it needn't be nearer the real one than the gap without."], "caution": "Some of these results are doubtful; see the notes after them.", "values": {"gap_slope_with_pressure_meV_per_GPa": null, "gap_slope_with_log_volume_eV": null, "least_direct_gap_slope_with_log_volume_eV": -3.18, "hydrostatic_bulk_modulus_GPa": 38.1}, "structure": {"cell": {"a": 8.814, "b": 8.83, "c": 7.515, "beta": 125.11}, "sites": [["Ag", "4b", 0, 0.2282, 0], ["Hg", "2a", 0.5667, 0, 0.4969], ["Ge", "2a", 0.0344, 0, 0.4705], ["Te", "2a", 0.6693, 0, 0.2061], ["Te", "4b", 0.1261, 0.2315, 0.7309], ["Se", "2a", 0.1574, 0, 0.2616]], "relaxed_in": "r²SCAN+rVV10", "starting_structure": "a calculated one from the Open Quantum Materials Database"}, "ground_state": {"method": "r²SCAN+rVV10", "program": "dft", "energy_above_hull_meV_per_atom": 27, "band_gap_eV": 0.16, "band_gap_with_spin_orbit_eV": 0.05, "magnetic_order": "none"}, "notes_on_the_results": {"notes": ["With 1% less and more volume (steps of 0.01 in ln V), and the shape and atoms relaxed, the pressure changes by +0.38 and −0.38 GPa, which is a bulk modulus of 38.1 GPa. Each 1% of volume changes a by 0.22%, b by 0.31% and c by 0.42%, and the angles too.", "The r²SCAN+rVV10 gap changes by +24 meV when squeezed and by −31 meV when stretched. Those make no single slope, as the bottom of the conduction bands moves to another k-point when squeezed. The squeezed side alone gives a dE/d ln V of −2.39 eV and the stretched side −3.07, and neither counts as a result.", "The least direct gap changes by +33 meV when squeezed and by −31 meV when stretched, so its dE/d ln V is −3.18 eV and its dE/dP is 83.3 meV per GPa.", "Spin–orbit coupling more than halves the gap in r²SCAN+rVV10, so these values, which leave it out, may be far off.", "The remaining notes are on the crystal's structure and ground state.", "The crystal's relaxation moved far from the starting structure."]}, "run_times": {"this_property": ["r²SCAN+rVV10 relaxation in a fixed cell, 9 runs (8 atoms, 180 k-points): from 17 s (2 steps) to 40 s (6 steps) on 16 vCPUs, summing to 3.6 min.", "r²SCAN+rVV10 single point with band energies, 3 runs (8 atoms, 100 k-points, bands at 146 k-points): 17 to 18 s each on 16 vCPUs (AMD EPYC), summing to 53 s.", "Together these used 71 vCPU-minutes."]}}